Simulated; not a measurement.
{"formula": "YCuS2", "space_group": "Pnma", "property": "point defect", "of": {"defect": "Y vacancy"}, "method": {"name": "HSE06 supercell at one k-point, with the atoms held where r²SCAN left them after a search in PBEsol, and corrected for its size", "program": "VASP 6.6.1, with our DFT code for the band gap and the permittivities, and pydefect 0.10.1 for the correction", "known_error": "This sort of defect wasn't checked systematically, but donors' levels deeper than 0.1 eV were 0.3 eV from measured ones on average, and anion vacancies' 0.5 eV."}, "notes": ["Charges from +3 to −3 were calculated, in a supercell of 64 atoms whose images lie 10.1 Å apart. There, at one mean-value k-point, away from Γ, VASP relaxed 38 defect structures with PBEsol, and then, with r²SCAN, the best at each charge that the defect held. A relaxation stops, often at its first step in the second functional, once it is predicted to gain under 4 meV more in the first or 8 meV in the second, and that gain is counted. One that runs out of steps may have up to 50 meV left. The size correction (after Kumagai and Oba) uses a static permittivity of 13.3 to 16.0 by axis.", "At a charge of −1 or above, the vacancy's holes can bond the anions around it in many ways. So further starting structures brought those anions together, or moved one towards the empty site. The most promising new structures, if any, were also relaxed in r²SCAN, and count where it finds them clearly lower. A still lower one isn't ruled out.", "The remaining notes are on the crystal's structure and ground state.", "r²SCAN puts Cu's and Ag's filled d levels too high, so such a compound's gap is typically 0.6 to 1.1 eV too narrow, and can close."], "caution": "Some of these results are doubtful; see the notes after them.", "values": {"host_band_gap_eV": 2.67, "stable_charges": null, "transition_levels": [{"charges": "+1/-1", "above_valence_band_eV": null, "below_conduction_band_eV": null}, {"charges": "-1/-3", "above_valence_band_eV": null, "below_conduction_band_eV": null}]}, "structure": {"cell": {"a": 13.454, "b": 3.946, "c": 6.245}, "sites": [["Y", "4c", 0.1345, 0.25, 0.0023], ["Cu", "4c", 0.4565, 0.25, 0.1218], ["S", "4c", 0.2979, 0.25, 0.2562], ["S", "4c", 0.4612, 0.25, 0.7461]], "relaxed_in": "r²SCAN", "starting_structure": "a measured one from the Crystallography Open Database"}, "ground_state": {"method": "r²SCAN", "program": "our DFT code", "energy_above_hull_meV_per_atom": 0, "magnetic_order": "none"}, "notes_on_the_results": {"notes": ["VASP then ran HSE06 on five of the defect's structures and on the perfect cell, with the atoms held. Those are the states that were stable in r²SCAN or might become so, and the hybrid hasn't tested any other charge. The valence-band top is the perfect cell's highest level, moved by r²SCAN's step from its k-point to the true top, and the gap of 2.7 eV is HSE06's by our DFT code.", "As the Fermi level rises through the gap, the defect's charge seems to go from +1 to −1, then −3. (+1/−1) isn't settled, and came out 0.55 eV above the valence-band top and 2.12 eV below the conduction-band bottom. It takes more than one electron at once, but there the charge 0 lies 0.02 eV higher, so near that a negative U isn't shown. (−1/−3) isn't settled: at a charge of −2, the search for a trapped hole found only one that has at most a quarter of its orbital on any one atom, and whose depth this method can't give. Such a carrier can still be a small polaron that one atom shares with its neighbours. By r²SCAN or r²SCAN+rVV10, with the self-interaction taken out, most that we examined had over two thirds of their orbital on seven atoms. Whatever that state's energy, the charges −1 and −3 cross 0.86 eV above the valence-band top and 1.81 eV below the conduction-band bottom. The charge of −1 may not be stable at all, since the state at a charge of −2 may lie lower.", "Counting from the valence-band top, the study from r²SCAN's energies, in the same gap, has (+1/0) at 0.28 eV; (0/−3) unsettled at 0.88 eV. Not all of that study's levels are settled.", "At a charge of −3, its 6 nearest S (at first 2.66 to 2.81 Å away) move about 0.05 Å outwards. At a charge of −1, one Cu atom nearby moves 2.5 Å towards the site, and then has 3 S at 2.21 to 2.30 Å and 1 Cu at 2.62 Å, and two S have formed a bond of 2.17 Å. At a charge of +1, one Cu atom nearby moves 3.1 Å, into the empty site, and then has 4 S at 2.22 to 2.52 Å and 1 Cu at 2.60 Å, and 3 atoms have between them formed 2 S–S bonds of 2.10 to 2.14 Å.", "At a charge of +1 it has in effect become Cu on Y's site beside a vacancy of Cu. No barrier to that change was calculated, so a plain vacancy may persist, with other levels. Only the nearest neighbours are listed, so longer bonds may be left out.", "The study in r²SCAN has these doubts, which the hybrid hasn't tested. With the Fermi level at the conduction-band bottom, Cu on Y's site and a distant vacancy of Cu together cost 1.0 eV less, so there this vacancy may turn into such a pair.", "HSE06 often makes so wide a gap too narrow, by a few tenths of an eV or, in the widest, by over 2 eV, so levels may lie further from one edge or both than is given, and one just inside the true gap may be missed.", "Another form of this crystal is 1 meV per atom lower, so this one may be unstable to a distortion that this supercell can't hold."]}, "run_times": {"this_property": ["Our DFT code, r²SCAN single point (16 atoms, 30 k-points): 10 s on 4 vCPUs (AMD EPYC).", "Our DFT code, HSE06 single point with band energies (16 atoms, 30 k-points, bands at 4 k-points): 1.8 min on 16 vCPUs (AMD EPYC).", "Our DFT code, r²SCAN single point with band energies (16 atoms, 64 k-points, bands at 4 k-points): 16 s on 4 vCPUs (AMD EPYC).", "Our DFT code, r²SCAN DFPT Γ-point phonons, permittivity and Born charges with their ground state (16 atoms, 48 k-points, further k-points of its own for the field's response): 88 s on 16 vCPUs (AMD EPYC).", "pydefect, finite-size charge corrections, 54 runs: 2 to 5 s each on 4 vCPUs, summing to 2.2 min.", "Its runs, timed or not, include those on the perfect crystal, and the semilocal search for the defect's structures."]}}